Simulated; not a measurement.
{"formula": "Cs2RbScBr6", "space_group": "Pmmn", "property": "band gap", "method": {"name": "HSE06, without phonons or spin–orbit coupling, but for the values that name the coupling", "program": "dft"}, "structure": {"origin_choice": 2, "cell": {"a": 7.83, "b": 11.563, "c": 8.797}, "sites": [["Cs", "4e", 0.25, 0.0215, 0.2035], ["Rb", "2a", 0.25, 0.25, 0.7043], ["Sc", "2b", 0.25, 0.75, 0.7894], ["Br", "4e", 0.25, 0.5217, 0.7907], ["Br", "4f", 0.5085, 0.25, 0.4179], ["Br", "4f", 0.5151, 0.25, 0.9926]], "relaxed_in": "r²SCAN+rVV10", "starting_structure": "a calculated one from the Alexandria database"}, "values": {"band_gap_eV": 4.72, "gap_type": "direct", "valence_top_at": "Γ", "conduction_bottom_at": "Γ", "least_direct_gap_eV": 4.72, "band_gap_with_spin_orbit_eV": 4.64}, "ground_state": {"method": "r²SCAN+rVV10", "program": "dft", "energy_above_hull_meV_per_atom": 34, "band_gap_eV": 3.72, "magnetic_order": "none"}, "notes_on_the_results": {"notes": ["The gap with spin–orbit coupling is HSE06's, less the 0.08 eV that the coupling takes from the gap in r²SCAN on this structure."], "on_the_method": {"known_error": "In our tests on ten ionic halides to which it gave 4 to 6 eV, HSE06 was 1.1 to 2.6 eV narrower than the measured band gap."}}, "run_times": {"this_property": ["HSE06 single point with band energies (20 atoms, 8 k-points, bands at 5 k-points): 18 s on 32 vCPUs (Intel Xeon).", "r²SCAN single point (20 atoms, 18 k-points): 25 s on 4 vCPUs (Intel Xeon).", "r²SCAN single point (20 atoms, 72 k-points): 20 s on 16 vCPUs (Intel Xeon).", "r²SCAN single point with band energies, 3 runs (20 atoms, 18 k-points): from 10 s (bands at 17 k-points) to 20 s (bands at 19 k-points) on 16 vCPUs (Intel Xeon), summing to 48 s.", "r²SCAN+SOC single point with band energies (20 atoms, 18 k-points, with a search for the band edges over many further k-points): 15 s on 16 vCPUs (AMD EPYC).", "Together these used 33 vCPU-minutes.", "Of these, the runs added for a study of the band edges with spin–orbit coupling (methods run: r²SCAN, r²SCAN+SOC) used 24 vCPU-minutes.", "A calculation may also rest on runs that weren't added for it."]}}